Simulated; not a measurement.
{"formula": "K2Er4Cu4S9", "space_group": "C2/m", "property": "refractive index and optical absorption", "method": {"name": "r²SCAN by independent particles, moved to HSE06's gap, without excitons, local fields, phonons or spin–orbit coupling", "program": "our DFT code", "known_error": "We have no test with 4f electrons held in the core, and in our tests on 54 other crystals with direct gaps over 1.2 eV, it missed the refractive index measured below the gap by 3% on average."}, "notes": ["The 4f electrons of Er are held in the core, so every transition from or to them is missing, and the real crystal can absorb light below these onsets.", "The onsets share the error of HSE06's gap. In our tests on 80 compounds of Cu or Ag, HSE06 missed the measured gap by 0.35 eV on average, and was usually too narrow.", "Coordinates of k are in the reciprocal axes of the conventional cell.", "The remaining notes are on the crystal's structure and ground state.", "Er is calculated as trivalent, with its 4f electrons held in the core, so their moment and levels are left out. Its PAW file is pslibrary's, regenerated with an added f projector that was set by agreement with VASP.", "r²SCAN puts Cu's and Ag's filled d levels too high, so such a compound's gap is typically 0.6 to 1.1 eV too narrow, and can close."], "caution": "Some of these results are doubtful; see the notes after them.", "values": {"refractive_index_at_long_wavelengths": 2.47, "electronic_permittivity": 6.08, "refractive_index_at_589_nm": 2.65, "refractive_index_at_589_nm_by_polarisation": {"at 16° from a": 2.58, "along b": 2.62, "at 36° from c": 2.73}, "birefringence_at_long_wavelengths": 0.106, "birefringence_at_589_nm": 0.153, "abbe_number": null, "onset_of_direct_absorption_at_1_per_μm_eV": 2.94, "onset_above_band_gap_eV": 1.09, "onset_of_direct_absorption_at_10_per_μm_eV": 3.42, "direct_absorption_at_589_nm_per_μm": 0, "efficiency_of_an_ideal_solar_cell_0.5_μm_thick_by_direct_absorption_percent": 8.0}, "structure": {"cell": {"a": 13.617, "b": 3.907, "c": 15.732, "beta": 109.61}, "sites": [["K", "4i", 0.0288, 0, 0.7692], ["Er", "4i", 0.2339, 0, 0.6048], ["Er", "4i", 0.3454, 0, 0.9457], ["Cu", "4i", 0.2465, 0, 0.2289], ["Cu", "4i", 0.4313, 0, 0.5393], ["S", "2a", 0, 0, 0], ["S", "4i", 0.1381, 0, 0.425], ["S", "4i", 0.2992, 0, 0.1025], ["S", "4i", 0.3492, 0, 0.7784], ["S", "4i", 0.3899, 0, 0.3733]], "relaxed_in": "r²SCAN", "starting_structure": "a calculated one from the Open Quantum Materials Database"}, "ground_state": {"method": "r²SCAN", "program": "our DFT code", "energy_above_hull_meV_per_atom": 0, "magnetic_order_without_4f_moments": "none"}, "notes_on_the_results": {"notes": ["Every transition is moved up by 0.81 eV, which makes the least direct gap 2.07 eV, as in HSE06. The band gap in HSE06 is 1.86 eV, and without phonons nothing is absorbed between the two.", "The transition across r²SCAN's least direct gap, at the zone-boundary point k = (1, 0, 0), is forbidden or nearly so: its Kane energy 2|p|²/m is under 0.01 eV. The first transition at that point whose mean Kane energy is 1 eV or more lies 1.50 eV higher.", "Direct absorption that is under 1 per μm, but can still matter in a thick piece, begins at the least direct gap of 2.07 eV.", "Some polarisation reaches 1 per μm at 2.22 eV, but from 2.55 to 2.91 eV none does, and only at 3.05 eV do they all. The first polarisation lies at 44° from a and the last at 13° from c, 79° apart. In between, the strongest absorption falls back to 0.64 per μm, at 2.75 eV.", "Up to 9 eV, the mean ε₂, smoothed by 0.1 eV, has a peak of 7.4 at 4.6 eV.", "The mean index rises by 0.1477 from 656 to 486 nm, for an Abbe number of 11.2, which doesn't count, since the crystal absorbs at or near those wavelengths.", "Sunlight (AM1.5G) offers 18.1 mA/cm² above the band gap of 1.86 eV, of which a film 500 nm thick on a mirror, with no reflection at its front, absorbs 5.7 by direct transitions. With only the radiative loss of a perfect absorber with that gap, a film's efficiency would be 8.0%.", "A weaker band lies below the main absorption, and the onset at 1 per μm may be either's."]}, "run_times": {"this_property": ["Our DFT code, HSE06 single point with band energies (19 atoms, 48 k-points, bands at 3 k-points): 1.8 h on 32 vCPUs (Intel Xeon).", "Our DFT code, r²SCAN single point with independent-particle optics (19 atoms, 54 k-points, 192 bands, k·p interpolation between the k-points): 3.7 min on 4 vCPUs (Intel Xeon).", "Our DFT code, r²SCAN single point with independent-particle optics (19 atoms, 54 k-points, 1 k-point for the optics, 47 empty bands): 90 s on 4 vCPUs (Intel Xeon).", "Together these used 58 vCPU-hours."]}}